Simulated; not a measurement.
{"material": "amorphous ZrO₂ on SiGe", "family": "amorphous insulators on silicon, germanium and other cubic channels", "design": {"channel": "SiGe", "host": "Zr", "guest": null, "share": 0.4, "nitrogen": 0}, "what": "one periodic stack of amorphous ZrO₂ and SiGe(001), with two interfaces", "formula": "Zr38Ge44O92Si44", "method": "A stack is periodic, with two abrupt interfaces on SiGe(001), and has no native oxide, interlayer, hydrogen or fixed charge. The insulator has just enough extra anions to take the electrons of the faces' cut bonds. The channel is an unstrained, ordered cell of eight atoms, and not a random alloy. The insulator was melted and quenched between the faces by the learned potential PET-MAD, with every mass set to 25 u, under restraints that keep the channel whole, its back bonds free of anions, the anions apart and the film unpolarised. Then r²SCAN relaxed it for up to about eight steps at one k-point, with the channel's inner planes held, and lined up the two sides by the potentials at their atoms. The insulator's edges are medians over 6 cells of the glass alone, which PET-MAD quenched and r²SCAN relaxed. They are from PBE0 with 1/ε∞ of exact exchange, in one snapshot of PET-MAD's zero-point and 300 K vibrations. The channel's edges are HSE06's at r²SCAN's lattice, with the valence edge raised as spin–orbit coupling raises r²SCAN's. The code is our DFT code, but for the channel's lattice and spin–orbit shift and the glass's ε∞, which are VASP's.", "check_against_measurements": {"summary": "This method failed its check, against internal photoemission from one group on 12 channels and photoemission from seven groups on silicon. Between channels, a change in the insulator's conduction edge over the channel's valence edge was 0.68 eV off (root mean square), where 0.5 was allowed and predicting no change gives 0.70. A change of insulator was 0.69 eV off for electrons, against 0.64, and 0.87 for holes, against 0.92. Without silica, both were about twice as far off as predicting no change. Against internal photoemission, the conduction edges of insulators other than silica lay 0.5 eV too low on silicon, on average, and 0.5 eV too high on germanium. Barriers for holes were 0.7 eV too high on average, and Al₂O₃'s and HfO₂'s on silicon 0.9 to 2.3 eV too high. Nine of the alloy channels weren't compared, SiGe among them. The channel's gap, which the barrier for electrons subtracts, is unchecked, as are the density, the permittivity and the bonds.", "properties": {}}, "caveats": ["The potential feels no long-range field, and it sets where the ions near the interface end up, and so the interface's dipole. Melting eight pairs again in r²SCAN moved their mean barriers by up to 0.7 eV, and the standard errors leave that out.", "A stack has a gap if r²SCAN gives it over 0.3 eV at its one k-point. The others are averaged in, and the mean is unsound if they are the majority.", "By our own rule, a cell is partly crystallised if its cations' strongest Bragg peak is over half a perfect crystal's. Glassy ones have 0.15 to 0.4 of it, and some lie between.", "The hybrid's gaps of these glasses can miss those of real films by about 2 eV either way. Silica's is 9.9 eV against a measured 8.9 (Afanas'ev and Stesmans, 2000)."], "this_stack": {"electron_barrier_ev": 1.665, "hole_barrier_ev": 2.902, "r2scan_gap_at_one_k_point_ev": 0.464}, "mean_of_all_stacks": {"electron_barrier_ev": 1.451, "hole_barrier_ev": 3.116, "percent_with_a_gap": 100.0}, "partly_crystallised": false, "strongest_bragg_peak_of_the_cations": 0.248, "mean_atom_of_the_channel_faces": {"bonds_to_insulator_anions": 2.0, "bonds_to_insulator_cations": 0.0, "bonds_along_the_face": 0.0, "share_with_under_four_bonds": 0.062}, "largest_force_left_ev_angstrom": 0.249, "quench_ps": 13.8, "structure_from_learned_potential": {"lattice_angstrom": [[11.106, 0.0, 0.0], [0.0, 11.106, 0.0], [0.0, 0.0, 31.449]], "sites_fractional": [["Si", 0.9772, 0.975, 0.4394], ["Ge", 0.2673, 0.2559, 0.4347], ["Si", 0.0212, 0.5277, 0.4414], ["Ge", 0.2237, 0.7463, 0.4408], ["Si", 0.5476, 0.9934, 0.4473], ["Ge", 0.7217, 0.2392, 0.4419], ["Si", 0.4672, 0.4916, 0.4437], ["Ge", 0.7745, 0.7558, 0.4382], ["Si", 0.1178, 0.3777, 0.3983], ["Ge", 0.3924, 0.103, 0.4007], ["Si", 0.1123, 0.876, 0.3936], ["Ge", 0.373, 0.6321, 0.3985], ["Si", 0.6082, 0.3808, 0.3992], ["Ge", 0.8788, 0.13, 0.4002], ["Si", 0.6295, 0.8677, 0.3955], ["Ge", 0.8865, 0.619, 0.3933], ["Si", 0.0016, 0.2506, 0.3543], ["Ge", 0.2479, 0.0003, 0.3541], ["Si", 0.0014, 0.7488, 0.3501], ["Ge", 0.2461, 0.5023, 0.354], ["Si", 0.5001, 0.2452, 0.3544], ["Ge", 0.7501, 0.0038, 0.3538], ["Si", 0.5016, 0.7486, 0.3535], ["Ge", 0.7426, 0.4975, 0.3544], ["Si", 0.1223, 0.125, 0.309], ["Ge", 0.3778, 0.375, 0.309], ["Si", 0.1223, 0.625, 0.309], ["Ge", 0.3778, 0.875, 0.309], ["Si", 0.6223, 0.125, 0.309], ["Ge", 0.8778, 0.375, 0.309], ["Si", 0.6223, 0.625, 0.309], ["Ge", 0.8778, 0.875, 0.309], ["Si", 0.0027, 0.0, 0.2649], ["Ge", 0.2472, 0.25, 0.2649], ["Si", 0.0027, 0.5, 0.2649], ["Ge", 0.2472, 0.75, 0.2649], ["Si", 0.5027, 0.0, 0.2649], ["Ge", 0.7472, 0.25, 0.2649], ["Si", 0.5027, 0.5, 0.2649], ["Ge", 0.7472, 0.75, 0.2649], ["Si", 0.1223, 0.375, 0.2207], ["Ge", 0.3778, 0.125, 0.2207], ["Si", 0.1223, 0.875, 0.2207], ["Ge", 0.3778, 0.625, 0.2207], ["Si", 0.6223, 0.375, 0.2207], ["Ge", 0.8778, 0.125, 0.2207], ["Si", 0.6223, 0.875, 0.2207], ["Ge", 0.8778, 0.625, 0.2207], ["Si", 0.0027, 0.25, 0.1766], ["Ge", 0.2472, 0.0, 0.1766], ["Si", 0.0027, 0.75, 0.1766], ["Ge", 0.2472, 0.5, 0.1766], ["Si", 0.5027, 0.25, 0.1766], ["Ge", 0.7472, 0.0, 0.1766], ["Si", 0.5027, 0.75, 0.1766], ["Ge", 0.7472, 0.5, 0.1766], ["Si", 0.1223, 0.125, 0.1324], ["Ge", 0.3778, 0.375, 0.1324], ["Si", 0.1223, 0.625, 0.1324], ["Ge", 0.3778, 0.875, 0.1324], ["Si", 0.6223, 0.125, 0.1324], ["Ge", 0.8778, 0.375, 0.1324], ["Si", 0.6223, 0.625, 0.1324], ["Ge", 0.8778, 0.875, 0.1324], ["Si", 0.0072, 0.995, 0.0877], ["Ge", 0.2493, 0.2496, 0.0888], ["Si", 0.9989, 0.5039, 0.0893], ["Ge", 0.2514, 0.7519, 0.086], ["Si", 0.507, 0.9955, 0.0892], ["Ge", 0.7494, 0.2522, 0.0859], ["Si", 0.5036, 0.5002, 0.0868], ["Ge", 0.7497, 0.7503, 0.0865], ["Si", 0.1162, 0.3761, 0.0483], ["Ge", 0.3903, 0.1292, 0.0471], ["Si", 0.1249, 0.8736, 0.0396], ["Ge", 0.3935, 0.6372, 0.0416], ["Si", 0.6246, 0.3813, 0.0401], ["Ge", 0.8856, 0.1199, 0.0446], ["Si", 0.6109, 0.8622, 0.0437], ["Ge", 0.8907, 0.631, 0.0411], ["Si", 0.0249, 0.2344, 0.0023], ["Ge", 0.249, 0.0252, 0.0006], ["Si", 0.0366, 0.7258, 0.9923], ["Ge", 0.2372, 0.5115, 0.007], ["Si", 0.5291, 0.2253, 0.9992], ["Ge", 0.7336, 0.0045, 0.0047], ["Si", 0.5222, 0.6934, 0.9795], ["Ge", 0.746, 0.5233, 0.9949], ["O", 0.1814, 0.0463, 0.5713], ["Zr", 0.4484, 0.9358, 0.9088], ["Zr", 0.9681, 0.7485, 0.6073], ["O", 0.7722, 0.5882, 0.7244], ["O", 0.5559, 0.866, 0.8546], ["O", 0.3901, 0.8994, 0.7794], ["O", 0.1102, 0.2775, 0.734], ["O", 0.3471, 0.5971, 0.7969], ["O", 0.1247, 0.6222, 0.4563], ["O", 0.1846, 0.7493, 0.8185], ["O", 0.9999, 0.5791, 0.5639], ["O", 0.1366, 0.6222, 0.9816], ["O", 0.6486, 0.4135, 0.774], ["O", 0.7567, 0.226, 0.7391], ["O", 0.2582, 0.6874, 0.7206], ["O", 0.4948, 0.5354, 0.6164], ["O", 0.4568, 0.2509, 0.9546], ["O", 0.787, 0.977, 0.539], ["Zr", 0.7309, 0.4079, 0.7148], ["O", 0.0387, 0.8212, 0.5521], ["Zr", 0.5087, 0.8594, 0.6355], ["O", 0.8538, 0.8611, 0.8542], ["O", 0.8731, 0.8791, 0.451], ["O", 0.004, 0.7345, 0.768], ["Zr", 0.5414, 0.2448, 0.891], ["O", 0.5009, 0.5549, 0.4879], ["Zr", 0.4776, 0.5794, 0.5534], ["Zr", 0.2632, 0.2488, 0.9317], ["Zr", 0.4053, 0.7675, 0.8229], ["O", 0.9538, 0.039, 0.7261], ["O", 0.0514, 0.0166, 0.4807], ["O", 0.438, 0.2818, 0.635], ["O", 0.0332, 0.3825, 0.6224], ["Zr", 0.3159, 0.3458, 0.5245], ["Zr", 0.6899, 0.9922, 0.8489], ["O", 0.6219, 0.9438, 0.5932], ["O", 0.0747, 0.9421, 0.8773], ["Zr", 0.1442, 0.9283, 0.5253], ["O", 0.1367, 0.1725, 0.6624], ["O", 0.1886, 0.2153, 0.8178], ["O", 0.8909, 0.9072, 0.6201], ["Zr", 0.78, 0.0302, 0.7263], ["O", 0.4751, 0.575, 0.9551], ["O", 0.2979, 0.1385, 0.7423], ["O", 0.153, 0.447, 0.798], ["Zr", 0.5598, 0.172, 0.6626], ["O", 0.5361, 0.5552, 0.7085], ["O", 0.5524, 0.6829, 0.7817], ["Zr", 0.4014, 0.985, 0.7265], ["O", 0.4821, 0.4114, 0.8778], ["O", 0.869, 0.6318, 0.647], ["O", 0.4432, 0.3196, 0.7888], ["O", 0.954, 0.2809, 0.9608], ["Zr", 0.6686, 0.8487, 0.5358], ["O", 0.3634, 0.3881, 0.4568], ["Zr", 0.0843, 0.3985, 0.6881], ["O", 0.7135, 0.4335, 0.6468], ["O", 0.6633, 0.6666, 0.9895], ["Zr", 0.4243, 0.4345, 0.6658], ["O", 0.6927, 0.2202, 0.6007], ["Zr", 0.0391, 0.854, 0.817], ["Zr", 0.9173, 0.6988, 0.7108], ["Zr", 0.3747, 0.523, 0.9064], ["O", 0.0507, 0.5518, 0.718], ["O", 0.6973, 0.2986, 0.9159], ["O", 0.6337, 0.1266, 0.9897], ["Zr", 0.7886, 0.0322, 0.6001], ["O", 0.0292, 0.7944, 0.6725], ["O", 0.5055, 0.844, 0.7036], ["Zr", 0.2133, 0.7772, 0.6705], ["O", 0.1932, 0.3193, 0.569], ["O", 0.7126, 0.0167, 0.7867], ["O", 0.1436, 0.6701, 0.6196], ["O", 0.9308, 0.1664, 0.6008], ["Zr", 0.9174, 0.9166, 0.9102], ["O", 0.5621, 0.3239, 0.7015], ["Zr", 0.271, 0.3033, 0.7685], ["O", 0.9319, 0.3508, 0.8629], ["Zr", 0.1054, 0.3472, 0.8502], ["O", 0.6231, 0.1777, 0.8367], ["O", 0.4941, 0.8159, 0.9538], ["O", 0.9884, 0.7855, 0.9489], ["O", 0.12, 0.1899, 0.8953], ["O", 0.5379, 0.7396, 0.5677], ["O", 0.3777, 0.6804, 0.8795], ["Zr", 0.6632, 0.3309, 0.5503], ["O", 0.6575, 0.5207, 0.5541], ["Zr", 0.1125, 0.183, 0.6016], ["O", 0.5511, 0.9163, 0.4908], ["O", 0.7803, 0.8325, 0.7224], ["Zr", 0.6994, 0.6022, 0.6198], ["O", 0.308, 0.0228, 0.948], ["O", 0.6343, 0.7298, 0.6544], ["O", 0.5793, 0.0535, 0.9024], ["Zr", 0.8569, 0.3259, 0.6248], ["O", 0.7242, 0.073, 0.6654], ["O", 0.228, 0.4048, 0.8899], ["Zr", 0.1726, 0.6201, 0.7709], ["O", 0.8346, 0.4052, 0.5675], ["O", 0.3265, 0.9266, 0.8614], ["Zr", 0.6264, 0.7196, 0.7246], ["Zr", 0.4808, 0.5034, 0.7676], ["O", 0.7942, 0.7072, 0.5729], ["O", 0.483, 0.3437, 0.5426], ["Zr", 0.8473, 0.5655, 0.5316], ["Zr", 0.1527, 0.5081, 0.5925], ["O", 0.1517, 0.164, 0.985], ["O", 0.2383, 0.4552, 0.6494], ["O", 0.7468, 0.7077, 0.492], ["O", 0.6214, 0.117, 0.4529], ["O", 0.5473, 0.1027, 0.7293], ["O", 0.3305, 0.4358, 0.7274], ["O", 0.2414, 0.2161, 0.4884], ["O", 0.2947, 0.5224, 0.5474], ["O", 0.2284, 0.9464, 0.6994], ["O", 0.3563, 0.1708, 0.8836], ["O", 0.8029, 0.9597, 0.9571], ["Zr", 0.6051, 0.2263, 0.7753], ["Zr", 0.8602, 0.2483, 0.9068], ["O", 0.3462, 0.8013, 0.6284], ["O", 0.2534, 0.8248, 0.4883], ["O", 0.9311, 0.4952, 0.48], ["O", 0.7296, 0.2912, 0.4951], ["O", 0.1181, 0.9975, 0.7961], ["O", 0.8996, 0.3558, 0.6879], ["Zr", 0.205, 0.0613, 0.8548], ["Zr", 0.1243, 0.0893, 0.7198], ["O", 0.8399, 0.0804, 0.8839], ["O", 0.4543, 0.0284, 0.657], ["O", 0.283, 0.42, 0.9634]]}, "structure_after_r2scan": {"lattice_angstrom": [[11.106, 0.0, 0.0], [0.0, 11.106, 0.0], [0.0, 0.0, 31.449]], "sites_fractional": [["Si", 0.9756, 0.9743, 0.4393], ["Ge", 0.2654, 0.2558, 0.4344], ["Si", 0.0204, 0.5265, 0.4408], ["Ge", 0.2209, 0.7438, 0.4408], ["Si", 0.5462, 0.997, 0.4467], ["Ge", 0.7191, 0.2402, 0.4415], ["Si", 0.4628, 0.4906, 0.4433], ["Ge", 0.7743, 0.7579, 0.4376], ["Si", 0.1175, 0.3756, 0.3985], ["Ge", 0.3905, 0.1044, 0.4015], ["Si", 0.1116, 0.8747, 0.3942], ["Ge", 0.3719, 0.6335, 0.3985], ["Si", 0.6065, 0.38, 0.3995], ["Ge", 0.8772, 0.1313, 0.4012], ["Si", 0.6285, 0.8683, 0.3962], ["Ge", 0.8851, 0.6197, 0.3936], ["Si", 0.0002, 0.2501, 0.354], ["Ge", 0.2475, 0.9992, 0.3541], ["Si", 0.0007, 0.7487, 0.35], ["Ge", 0.2454, 0.5015, 0.3539], ["Si", 0.4993, 0.2446, 0.3542], ["Ge", 0.7502, 0.0031, 0.3539], ["Si", 0.5013, 0.7494, 0.3533], ["Ge", 0.742, 0.4965, 0.3542], ["Si", 0.1223, 0.125, 0.309], ["Ge", 0.3778, 0.375, 0.309], ["Si", 0.1223, 0.625, 0.309], ["Ge", 0.3778, 0.875, 0.309], ["Si", 0.6223, 0.125, 0.309], ["Ge", 0.8778, 0.375, 0.309], ["Si", 0.6223, 0.625, 0.309], ["Ge", 0.8778, 0.875, 0.309], ["Si", 0.0027, 0.0, 0.2649], ["Ge", 0.2472, 0.25, 0.2649], ["Si", 0.0027, 0.5, 0.2649], ["Ge", 0.2472, 0.75, 0.2649], ["Si", 0.5027, 0.0, 0.2649], ["Ge", 0.7472, 0.25, 0.2649], ["Si", 0.5027, 0.5, 0.2649], ["Ge", 0.7472, 0.75, 0.2649], ["Si", 0.1223, 0.375, 0.2207], ["Ge", 0.3778, 0.125, 0.2207], ["Si", 0.1223, 0.875, 0.2207], ["Ge", 0.3778, 0.625, 0.2207], ["Si", 0.6223, 0.375, 0.2207], ["Ge", 0.8778, 0.125, 0.2207], ["Si", 0.6223, 0.875, 0.2207], ["Ge", 0.8778, 0.625, 0.2207], ["Si", 0.0027, 0.25, 0.1766], ["Ge", 0.2472, 0.0, 0.1766], ["Si", 0.0027, 0.75, 0.1766], ["Ge", 0.2472, 0.5, 0.1766], ["Si", 0.5027, 0.25, 0.1766], ["Ge", 0.7472, 0.0, 0.1766], ["Si", 0.5027, 0.75, 0.1766], ["Ge", 0.7472, 0.5, 0.1766], ["Si", 0.1223, 0.125, 0.1324], ["Ge", 0.3778, 0.375, 0.1324], ["Si", 0.1223, 0.625, 0.1324], ["Ge", 0.3778, 0.875, 0.1324], ["Si", 0.6223, 0.125, 0.1324], ["Ge", 0.8778, 0.375, 0.1324], ["Si", 0.6223, 0.625, 0.1324], ["Ge", 0.8778, 0.875, 0.1324], ["Si", 0.0046, 0.9962, 0.0884], ["Ge", 0.2475, 0.2499, 0.0886], ["Si", 0.9999, 0.5013, 0.0896], ["Ge", 0.2497, 0.7543, 0.0863], ["Si", 0.5066, 0.9943, 0.0885], ["Ge", 0.7481, 0.2523, 0.087], ["Si", 0.5006, 0.5015, 0.0874], ["Ge", 0.7488, 0.7504, 0.0875], ["Si", 0.1139, 0.3739, 0.0467], ["Ge", 0.3831, 0.1238, 0.0466], ["Si", 0.1212, 0.8769, 0.0403], ["Ge", 0.3876, 0.6347, 0.0423], ["Si", 0.6164, 0.375, 0.042], ["Ge", 0.8844, 0.1221, 0.0458], ["Si", 0.6218, 0.8671, 0.043], ["Ge", 0.8912, 0.6322, 0.0438], ["Si", 0.0205, 0.2314, 0.0019], ["Ge", 0.2447, 0.0197, 0.9991], ["Si", 0.0304, 0.7301, 0.9952], ["Ge", 0.2304, 0.5153, 0.0077], ["Si", 0.5199, 0.2213, 0.0006], ["Ge", 0.739, 0.0135, 0.0024], ["Si", 0.5131, 0.688, 0.9822], ["Ge", 0.7387, 0.5233, 0.0036], ["O", 0.1772, 0.0467, 0.5709], ["Zr", 0.4301, 0.9069, 0.9085], ["Zr", 0.9601, 0.7466, 0.607], ["O", 0.7644, 0.5884, 0.7251], ["O", 0.546, 0.8593, 0.8525], ["O", 0.3887, 0.9006, 0.7776], ["O", 0.1012, 0.2755, 0.7328], ["O", 0.3393, 0.5883, 0.8017], ["O", 0.1249, 0.6185, 0.4569], ["O", 0.1856, 0.7464, 0.8175], ["O", 0.9922, 0.5776, 0.5638], ["O", 0.1326, 0.6295, 0.9834], ["O", 0.6365, 0.4122, 0.7732], ["O", 0.7445, 0.228, 0.737], ["O", 0.2566, 0.6879, 0.7214], ["O", 0.4856, 0.5351, 0.6161], ["O", 0.4419, 0.2491, 0.9574], ["O", 0.7808, 0.9741, 0.5385], ["Zr", 0.719, 0.4095, 0.714], ["O", 0.0351, 0.8221, 0.5537], ["Zr", 0.5003, 0.8569, 0.6336], ["O", 0.8825, 0.8218, 0.8533], ["O", 0.8722, 0.8791, 0.4525], ["O", 0.0036, 0.7315, 0.767], ["Zr", 0.5219, 0.2417, 0.8941], ["O", 0.4947, 0.5565, 0.4875], ["Zr", 0.4687, 0.5774, 0.5524], ["Zr", 0.2426, 0.2676, 0.9303], ["Zr", 0.3934, 0.7685, 0.8205], ["O", 0.9414, 0.0382, 0.7281], ["O", 0.049, 0.014, 0.4812], ["O", 0.4273, 0.2821, 0.634], ["O", 0.0243, 0.3806, 0.622], ["Zr", 0.3087, 0.3436, 0.5242], ["Zr", 0.6539, 0.0059, 0.8474], ["O", 0.615, 0.9424, 0.5921], ["O", 0.069, 0.9463, 0.8795], ["Zr", 0.1421, 0.9257, 0.5253], ["O", 0.1219, 0.164, 0.6621], ["O", 0.1761, 0.2212, 0.8187], ["O", 0.88, 0.904, 0.6203], ["Zr", 0.7677, 0.0299, 0.7256], ["O", 0.469, 0.5783, 0.9524], ["O", 0.2862, 0.1364, 0.7431], ["O", 0.1353, 0.4467, 0.797], ["Zr", 0.5494, 0.1712, 0.6604], ["O", 0.5293, 0.5523, 0.7075], ["O", 0.5386, 0.6816, 0.7795], ["Zr", 0.3908, 0.985, 0.7242], ["O", 0.4596, 0.4104, 0.8823], ["O", 0.8594, 0.6317, 0.6472], ["O", 0.431, 0.3194, 0.7878], ["O", 0.9425, 0.2725, 0.9611], ["Zr", 0.6624, 0.8465, 0.5345], ["O", 0.3586, 0.3886, 0.4571], ["Zr", 0.0738, 0.3976, 0.6875], ["O", 0.7038, 0.4335, 0.6461], ["O", 0.6557, 0.6592, 0.9922], ["Zr", 0.4149, 0.4349, 0.6649], ["O", 0.684, 0.2198, 0.6001], ["Zr", 0.0363, 0.8477, 0.8169], ["Zr", 0.9095, 0.6981, 0.711], ["Zr", 0.3587, 0.5363, 0.9055], ["O", 0.0441, 0.5517, 0.7166], ["O", 0.6889, 0.2756, 0.9147], ["O", 0.6288, 0.129, 0.99], ["Zr", 0.7814, 0.0304, 0.5993], ["O", 0.021, 0.7933, 0.6726], ["O", 0.4975, 0.8446, 0.7017], ["Zr", 0.2049, 0.7734, 0.6707], ["O", 0.1863, 0.3181, 0.5691], ["O", 0.6904, 0.0308, 0.7847], ["O", 0.134, 0.6651, 0.6208], ["O", 0.9219, 0.1647, 0.6002], ["Zr", 0.9142, 0.904, 0.9075], ["O", 0.55, 0.3229, 0.7007], ["Zr", 0.2588, 0.3024, 0.7687], ["O", 0.9103, 0.3285, 0.8644], ["Zr", 0.082, 0.3488, 0.8495], ["O", 0.5863, 0.1781, 0.8359], ["O", 0.497, 0.8148, 0.9583], ["O", 0.9721, 0.784, 0.9523], ["O", 0.1011, 0.1975, 0.8955], ["O", 0.5319, 0.7373, 0.5679], ["O", 0.3747, 0.7082, 0.884], ["Zr", 0.6558, 0.3306, 0.5492], ["O", 0.6495, 0.5198, 0.5536], ["Zr", 0.1042, 0.1803, 0.6011], ["O", 0.5458, 0.9182, 0.4902], ["O", 0.7703, 0.8322, 0.7231], ["Zr", 0.6914, 0.6008, 0.6183], ["O", 0.2981, 0.9881, 0.9478], ["O", 0.6253, 0.7279, 0.6533], ["O", 0.547, 0.0469, 0.9016], ["Zr", 0.8478, 0.3246, 0.6243], ["O", 0.7149, 0.0716, 0.6646], ["O", 0.2027, 0.4174, 0.889], ["Zr", 0.167, 0.6154, 0.7699], ["O", 0.8263, 0.4061, 0.5678], ["O", 0.3163, 0.9345, 0.8582], ["Zr", 0.6165, 0.7191, 0.7231], ["Zr", 0.4698, 0.502, 0.7671], ["O", 0.7882, 0.7051, 0.5722], ["O", 0.4766, 0.3483, 0.5425], ["Zr", 0.841, 0.5639, 0.5302], ["Zr", 0.1443, 0.5059, 0.5917], ["O", 0.1491, 0.1636, 0.9833], ["O", 0.2295, 0.4527, 0.6495], ["O", 0.7437, 0.7074, 0.4914], ["O", 0.6215, 0.1185, 0.4561], ["O", 0.5335, 0.1047, 0.7261], ["O", 0.3187, 0.4403, 0.7286], ["O", 0.2371, 0.2145, 0.4881], ["O", 0.2867, 0.5212, 0.5472], ["O", 0.2176, 0.9436, 0.6997], ["O", 0.3337, 0.1822, 0.8861], ["O", 0.8193, 0.0011, 0.9534], ["Zr", 0.5916, 0.2248, 0.7728], ["Zr", 0.8503, 0.2167, 0.9078], ["O", 0.336, 0.7998, 0.6285], ["O", 0.2502, 0.8197, 0.4893], ["O", 0.9307, 0.495, 0.48], ["O", 0.7283, 0.2996, 0.4943], ["O", 0.1098, 0.0001, 0.7974], ["O", 0.8896, 0.3581, 0.6872], ["Zr", 0.1935, 0.0652, 0.8552], ["Zr", 0.1125, 0.0863, 0.7206], ["O", 0.8172, 0.0564, 0.8746], ["O", 0.4448, 0.0269, 0.6546], ["O", 0.2768, 0.4366, 0.9607]]}, "definitions": "The barrier for holes is the channel's valence edge less the insulator's, and that for electrons is the insulator's conduction edge less the channel's. By our own rule, the glass's valence edge passes over one filled level for every 20 anions, which in oxides usually puts it 0.2 to 0.7 eV under the highest, and with nitrogen can put it further. Its conduction edge passes over up to as many empty levels that are spread over fewer than ten atoms.", "run_times": ["r²SCAN and HSE06 on the channel's crystal in our DFT code (8 atoms): 40 s on 16 vCPUs (AMD EPYC).", "melt, quench and vibrations of the glass with PET-MAD, 6 runs (99 atoms): 888 to 1,535 s each on 4 vCPUs (AMD EPYC, Intel Xeon).", "r²SCAN relaxation of the glass in our DFT code, 6 runs (99 atoms): 70 to 394 s each on 16 vCPUs (AMD EPYC, Intel Xeon).", "levels of the glass in our DFT code, once with HSE06 and twice with dielectric-dependent PBE0, 6 runs (99 atoms): 195 to 486 s each on 16 vCPUs (AMD EPYC, Intel Xeon).", "melt and quench of the insulator on the channel with PET-MAD, 10 runs (218 atoms): 767 to 2,512 s each on 16 vCPUs (AMD EPYC, Intel Xeon).", "r²SCAN relaxation of the stack in our DFT code, 10 runs (218 atoms): 187 to 926 s each on 16 vCPUs (AMD EPYC, Intel Xeon)."]}